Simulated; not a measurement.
{"formula": "C11H10CdN2O5", "space_group": "P-1", "property": "refractive index and optical absorption", "method": {"name": "r²SCAN+rVV10 by independent particles, moved to HSE06's gap, without excitons, local fields, phonons or spin–orbit coupling", "program": "dft", "known_error": "In our tests on 54 crystals with direct gaps over 1.2 eV, it missed the refractive index measured below the gap by 3% on average, while Abbe numbers were about a quarter too high, and absorption near the edge was often only half the measured."}, "notes": ["Local fields would lower the index and the absorption most for light polarised perpendicular to its chains.", "Coordinates of k are in the reciprocal axes of the conventional cell.", "The remaining notes are on the crystal's structure and ground state.", "The gap in r²SCAN+rVV10 is typically 20 to 30% too narrow, by our tests."], "values": {"refractive_index_at_long_wavelengths": 1.76, "electronic_permittivity": 3.09, "refractive_index_at_589_nm": 1.8, "refractive_index_at_589_nm_by_polarisation": {"at 49° from b": 1.54, "at 44° from a": 1.9, "at 13° from c": 1.93}, "birefringence_at_long_wavelengths": 0.351, "birefringence_at_589_nm": 0.391, "abbe_number": 25, "onset_of_direct_absorption_at_1_per_μm_eV": 4.21, "onset_above_band_gap_eV": 0.06, "onset_of_direct_absorption_at_10_per_μm_eV": 4.8, "direct_absorption_at_589_nm_per_μm": 0, "efficiency_of_an_ideal_solar_cell_0.5_μm_thick_by_direct_absorption_percent": 0.0}, "structure": {"cell": {"a": 8.026, "b": 8.144, "c": 10.204, "alpha": 65.09, "beta": 68.54, "gamma": 78.32}, "sites": [["N", "2i", 0.1017, 0.0602, 0.1484], ["N", "2i", 0.1555, 0.0479, 0.6873], ["H", "2i", 0.0402, 0.1055, 0.8879], ["H", "2i", 0.0285, 0.4872, 0.1871], ["H", "2i", 0.1581, 0.1908, 0.2705], ["H", "2i", 0.1692, 0.9384, 0.5253], ["H", "2i", 0.1714, 0.5513, 0.909], ["H", "2i", 0.1663, 0.5837, 0.3192], ["H", "2i", 0.2106, 0.0933, 0.0507], ["H", "2i", 0.2865, 0.5549, 0.4932], ["H", "2i", 0.2965, 0.5005, 0.6516], ["H", "2i", 0.4267, 0.166, 0.1023], ["Cd", "2i", 0.412, 0.1809, 0.5934], ["C", "2i", 0.0341, 0.0384, 0.819], ["C", "2i", 0.0657, 0.1156, 0.2662], ["C", "2i", 0.095, 0.9515, 0.6325], ["C", "2i", 0.1509, 0.5585, 0.1232], ["C", "2i", 0.2288, 0.5963, 0.9684], ["C", "2i", 0.2287, 0.6131, 0.1985], ["C", "2i", 0.3812, 0.6971, 0.8867], ["C", "2i", 0.3845, 0.7088, 0.1187], ["C", "2i", 0.4572, 0.7535, 0.9623], ["C", "2i", 0.4618, 0.7469, 0.7194], ["C", "2i", 0.4713, 0.7643, 0.1995], ["O", "2i", 0.2514, 0.4585, 0.595], ["O", "2i", 0.3753, 0.1742, 0.8666], ["O", "2i", 0.3843, 0.7465, 0.3369], ["O", "2i", 0.4314, 0.6543, 0.6583], ["O", "2i", 0.4407, 0.1182, 0.3589]], "relaxed_in": "r²SCAN+rVV10", "starting_structure": "a measured one from the Crystallography Open Database"}, "ground_state": {"method": "r²SCAN+rVV10", "program": "dft", "energy_above_hull_meV_per_atom": 155, "magnetic_order": "none"}, "notes_on_the_results": {"notes": ["Every transition is moved up by 0.82 eV, which makes the least direct gap 4.15 eV, as in HSE06. That is also its band gap.", "The transition across r²SCAN+rVV10's least direct gap, at the zone-boundary point k = (0.5, 0.5, 0.5), is forbidden or nearly so: its Kane energy 2|p|²/m is under 0.01 eV. The first transition at that point whose mean Kane energy is 1 eV or more lies 1.00 eV higher.", "Some polarisation reaches 1 per μm at 4.18 eV, and each has done so by 4.46 eV. But they don't all reach it at once until 4.79 eV.", "Up to 11 eV, the mean ε₂, smoothed by 0.1 eV, has 5 peaks, of which the lowest in energy and the most prominent are 3.7 at 5.5 eV, 3.7 at 6.0 eV, 2.1 at 7.1 eV and 2.3 at 8.0 eV.", "The onsets share the error of HSE06's gap. In our tests on crystals other than halides to which it gave 4 to 6 eV, HSE06 missed 14 measured band gaps by 0.4 eV on average, nearly always too narrow, and 28 edges of absorption by as much, either way.", "The remaining notes are on the crystal's structure and ground state.", "Its volume ends 6% smaller than in the measured structure from which it began. The calculation leaves out thermal and zero-point expansion."]}, "run_times": {"this_property": ["HSE06 single point with band energies (58 atoms, 12 k-points, bands at 6 k-points): 44 s on 16 vCPUs (AMD EPYC).", "r²SCAN+rVV10 single point with independent-particle optics, 2 runs (58 atoms, 36 k-points): 42 s (1 k-point for the optics, 81 empty bands) and 12 min (138 empty bands, k·p interpolation between the k-points) on 16 vCPUs (AMD EPYC).", "Together these used 3.5 vCPU-hours."]}}